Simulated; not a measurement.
{"formula": "Ta2MoTe6", "space_group": "C2/m", "property": "electric field gradients and quadrupole couplings", "method": {"name": "r²SCAN+rVV10", "program": "dft", "known_error": "In our tests on 74 crystals, 83 quadrupole couplings of various elements lay typically 10% from the measured ones, and within 25% four times in five, though small ones can be far off."}, "notes": ["The gradients are for atoms at rest. Vzz is the tensor's principal value of largest size. A coupling is the size of eQVzz/h, for the isotope's tabulated quadrupole moment Q (Stone, IAEA, INDC(NDS)-0833, 2021). A site's number counts its element's sites in the structure's order.", "Spin–orbit coupling is left out, which can move the gradients at and beside Ta and Te. In our tests it moved some heavy elements' by next to nothing, and Bi's in Bi₂Se₃ by over half."], "caution": "Some of these results are doubtful; see the notes after them.", "values": {"sites": {"Ta": {"Vzz_1e21_V_per_m2": -16.9, "asymmetry": 0.47, "isotope": "181Ta", "quadrupole_coupling_size_MHz": 1292, "highest_NQR_line_MHz": 271}, "Mo": {"Vzz_1e21_V_per_m2": -9.93, "asymmetry": 0.52, "Vzz_axis": "towards a neighbouring Te", "isotope": "95Mo", "quadrupole_coupling_size_MHz": 5.28, "highest_NQR_line_MHz": 1.51}, "Te1": {"Vzz_1e21_V_per_m2": 21.8, "asymmetry": 0.76}, "Te2": {"Vzz_1e21_V_per_m2": -10.4, "asymmetry": 0.9}, "Te3": {"Vzz_1e21_V_per_m2": -26.7, "asymmetry": 0.14}}}, "structure": {"cell": {"a": 17.672, "b": 3.644, "c": 8.149, "beta": 112.21}, "sites": [["Ta", "4i", 0.3566, 0, 0.7224], ["Mo", "2a", 0, 0, 0], ["Te", "4i", 0.1677, 0, 0.0539], ["Te", "4i", 0.1769, 0, 0.561], ["Te", "4i", 0.4895, 0, 0.2515]], "relaxed_in": "r²SCAN+rVV10", "starting_structure": "a calculated one from the Alexandria database"}, "ground_state": {"method": "r²SCAN+rVV10", "program": "dft", "energy_above_hull_meV_per_atom": 21, "magnetic_order": "none"}, "notes_on_the_results": {"notes": ["By Löwdin's projections, Mo's d orbitals hold 5.48 electrons, and dxy + dx²−y² − (dxz + dyz)/2 − dz² is −0.47, with z along the axis of Vzz. These counts move charge from anions to cations, so they compare only between sites with like neighbours, and to about 0.03 electron. A positive imbalance makes Vzz more positive, but uneven p orbitals, which aren't counted, often outweigh it.", "At Ta, Te1, Te2 and Te3, a coarser mesh of k-points may change the gradient by up to a quarter, or by 0.04 × 10²¹ V/m² where it is small.", "Where the asymmetry is near 1, Vzz's sign and axis say little."]}, "run_times": {"this_property": ["r²SCAN+rVV10 single point with electric field gradients, 2 runs (9 atoms): 25 s (768 k-points) and 31 s (1,728 k-points) on 16 vCPUs (AMD EPYC).", "r²SCAN+rVV10 single point (9 atoms, 405 k-points): 20 s on 16 vCPUs (AMD EPYC).", "Together these used 20 vCPU-minutes."]}}